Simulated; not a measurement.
{"formula": "Rb2BaPaS4", "space_group": "P2/m", "property": "magnetic ground state among collinear orders", "method": {"name": "r²SCAN+rVV10", "program": "dft", "known_error": "On compounds of Ce, Yb and the actinides in our tests, it told rightly whether a magnet has a net moment or is an antiferromagnet in 29 of 41, and gave moments to 30 of 43 that have no magnetic order. Its competing phases and elements may have used any of our builds. Put on one zero, their energies agreed within 0.13 meV per atom in nine of ten, but about one magnetic run in fifty ended in another state."}, "notes": ["The moments are spins alone, and a site's is that within a sphere whose radius is about 0.4 of its atom's shortest bond.", "The values with spin–orbit coupling rest on a further run, with no atom moved and the spins started along c. All the others leave it out.", "Few compounds of Pa have been made, so a missing competing phase is likelier than usual.", "A partly filled 5f shell has several states in r²SCAN, and a calculation can end in one that is up to 0.1 eV per atom above the lowest, with another gap and another ranking of the magnetic orders.", "The moments on protactinium are the spins alone, without the orbital moment, which opposes the spin and is usually as large or larger. The real moments on protactinium, and their order, may be quite different, or they may vanish.", "r²SCAN puts the filled 5f levels of protactinium too high and the empty ones too low, so the real gap may be much wider than r²SCAN's.", "With spin–orbit coupling a gap in r²SCAN+rVV10 is usually too narrow, so it needn't be nearer the real one than the gap without."], "caution": "Some of these results are doubtful; see the notes after them.", "structure": {"cell": {"a": 7.657, "b": 4.302, "c": 7.975, "beta": 108.22}, "sites": [["Rb", "1a", 0, 0, 0], ["Rb", "1e", 0.5, 0.5, 0], ["Ba", "1f", 0, 0.5, 0.5], ["Pa", "1g", 0.5, 0, 0.5], ["S", "2m", 0.275, 0, 0.7034], ["S", "2n", 0.2944, 0.5, 0.3028]], "relaxed_in": "r²SCAN+rVV10", "starting_structure": "a calculated one from the Alexandria database"}, "values": {"magnetic_order": "ferromagnetic", "kind_of_order_is_decided_in_this_method": false, "net_moment_μB_per_formula_unit": 1.0, "magnetisation_T": 0.047, "site_moments_μB": {"Pa": 0.93}, "with_spin_orbit": {"sizes_of_spin_moments_μB": {"Pa": 0.85}, "net_spin_moment_μB_per_formula_unit": 0.93}, "without_it_on_the_same_k_points": {"sizes_of_spin_moments_μB": {"Pa": 0.93}, "net_spin_moment_μB_per_formula_unit": 1.0}, "list_of_orders": [{"order": "spins opposed in all of the Pa–Pa pairs at 4.30 Å, none at 7.66 Å and all at 7.97 Å", "energy_meV_per_magnetic_atom": -155}, {"order": "spins opposed in none of the Pa–Pa pairs at 4.30 Å, all at 7.66 Å and all at 7.97 Å", "energy_meV_per_magnetic_atom": -155}, {"order": "spins opposed in all of the Pa–Pa pairs at 4.30 Å, all at 7.66 Å and all at 7.97 Å", "energy_meV_per_magnetic_atom": -153}, {"order": "spins opposed in all of the Pa–Pa pairs at 4.30 Å, none at 7.66 Å and none at 7.97 Å", "energy_meV_per_magnetic_atom": -0.1}, {"order": "parallel spins", "energy_meV_per_magnetic_atom": 0}]}, "ground_state": {"method": "r²SCAN+rVV10", "program": "dft", "energy_above_hull_meV_per_atom": 16}, "notes_on_the_results": {"notes": ["By their coarse meshes of k-points, the list's energies can be several meV off.", "The magnetic order is undecided, since the lowest states are too close to rank with confidence. One of them has opposed spins and no net moment, and the values are for another.", "No state is clearly lower than this one, of those found from nine collinear starts. The list's distances and energies, per Pa, are from rougher runs with fewer k-points, on the structure relaxed from parallel spins. With the two compared states relaxed and with the full k-points, the best other state lies 0.1 meV per Pa lower. That is so slight that parallel spins are shown by convention. The list leaves out further states, from 0.0 up.", "The rougher runs and the final ones disagree by far more than their k-points explain, so they probably reached different fillings of the orbitals. So the differences from parallel spins in the list aren't couplings of the spins, and the order is in doubt."]}}